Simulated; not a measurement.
{"formula": "Hf2InC", "space_group": "P6_3/mmc", "property": "electric field gradients and quadrupole couplings", "method": {"name": "r²SCAN", "program": "dft", "known_error": "In our tests on 74 crystals, 83 quadrupole couplings of various elements lay typically 10% from the measured ones, and within 25% four times in five, though small ones can be far off."}, "notes": ["The gradients are for atoms at rest. Vzz is the tensor's principal value of largest size. A coupling is the size of eQVzz/h, for the isotope's tabulated quadrupole moment Q (Stone, IAEA, INDC(NDS)-0833, 2021).", "Spin–orbit coupling is left out, which can move the gradients at and beside Hf and In. In our tests it moved some heavy elements' by next to nothing, and Bi's in Bi₂Se₃ by over half."], "caution": "Some of these results are doubtful; see the notes after them.", "values": {"sites": {"Hf": {"Vzz_1e21_V_per_m2": 11.3, "asymmetry": 0.0, "isotope": "177Hf", "quadrupole_coupling_size_MHz": 924, "highest_NQR_line_MHz": 198}, "In": {"Vzz_1e21_V_per_m2": -26.1, "asymmetry": 0.0, "Vzz_axis": "along c", "isotope": "115In", "quadrupole_coupling_size_MHz": 487, "highest_NQR_line_MHz": 81.1}, "C": {"Vzz_1e21_V_per_m2": 0.23, "asymmetry": 0.0}}}, "structure": {"cell": {"a": 3.315, "c": 14.784}, "sites": [["Hf", "4f", "1/3", "2/3", 0.5825], ["In", "2c", "1/3", "2/3", 0.25], ["C", "2a", 0, 0, 0]], "relaxed_in": "r²SCAN", "starting_structure": "a calculated one from the Materials Project"}, "ground_state": {"method": "r²SCAN", "program": "dft", "energy_above_hull_meV_per_atom": 0, "magnetic_order": "none"}, "notes_on_the_results": {"notes": ["By Löwdin's projections, In's p orbital along the axis of Vzz holds 1.06 electrons, and the two across it 0.63 each on average. These counts move charge from anions to cations, so they compare only between sites with like neighbours, and to about 0.03 electron. They can explain a change of tens of percent in a gradient, but no smaller one.", "At Hf and C, a coarser mesh of k-points may change the gradient by up to a quarter, or by 0.04 × 10²¹ V/m² where it is small."]}, "run_times": {"this_property": ["r²SCAN single point with electric field gradients (8 atoms, 3,750 k-points): 7 s on 16 vCPUs (AMD EPYC).", "r²SCAN single point with electric field gradients (8 atoms, 1,805 k-points): 13 s on 4 vCPUs (AMD EPYC).", "r²SCAN single point (8 atoms, 900 k-points): 12 s on 4 vCPUs (AMD EPYC).", "Together these used 3.5 vCPU-minutes."]}}